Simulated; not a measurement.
{"layers_of": "O", "formula": "O", "series": "Only the coverage changes.", "face": "HfSi(210)", "about": "Part of a network of reactions for the thermal atomic layer deposition of HfSi on itself. The slab was cut from the crystal at rev-vdW-DF2's lattice (a = 6.878, b = 3.778, c = 5.234 Å), and is 6.0 Å thick, with its lowest 42% of atoms held and Si outermost. In rev-vdW-DF2 it had the lowest surface energy of 39 endings of 9 low-index faces that aren't polar, each in its smallest cell, at chemical potentials midway between those of the film's equilibria with its two neighbouring solids. In rev-vdW-DF2's tests of this slab with Cl, CO and an adatom, a finer k-mesh than the energies' moved an energy of adsorption by up to 0.004 eV (0.2%), a wider cell (where the site was the same) by 0.009 eV (0.5%), and more held layers by 0.07 eV (4.1%), where the percentages are of those energies' mean size.", "method": "Plane-wave PAW DFT in our DFT code. rev-vdW-DF2 made the structures and vibrations, from starts that learned potentials proposed, and r²SCAN+rVV10, optB88-vdW and RPBE are single points on those structures. optB88-vdW is close kin to rev-vdW-DF2, so their agreement shows little. RPBE has no dispersion, so it binds large fragments too weakly, to the slab and to each other. A star marks what is adsorbed. Energies are electronic, with no zero-point energy unless they say so. PET-MAD ran with D3 dispersion. The slab is Hf24Si24, with its lowest 20 atoms held, in a cell of 1.07 nm² by 20 Å, with a dipole correction. Its k-mesh is 2×2 shifted for structures and 3×3 for energies, which are extrapolated from a Gaussian smearing of 0.2 eV. Each energy had a search for lower electronic states. rev-vdW-DF2's also tested for a magnet, and the other methods have spin only where it found one. Each layer is the lowest that was found with every copy whole and touching the slab, and with no atom of the slab over about 1.8 Å from its site. It has to repeat with the cell, so an order that doesn't fit is missed. Copies may not come within bonding distance, of about 1.25 single bonds, except by metal, Si or B atoms, or as bare P. Nothing here tests a layer against breaking up, or against a compound of the film.", "known_errors": ["Against 9 binding energies of H, O and small molecules on Ru, Rh and Ir, derived from measurements, the mean absolute error was 0.33 eV (29% of the mean size) in rev-vdW-DF2, 0.49 (43%) in r²SCAN+rVV10, 0.33 (29%) in optB88-vdW and 0.29 (25%) in RPBE. In rev-vdW-DF2, all of them were too strong. RPBE's error is mostly that of NH₃ and two alkanes, which it binds too weakly or not at all. In rev-vdW-DF2, 7 differences between them of over 0.2 eV (0.61 on average) were 25% off, and 100% had the right sign. So rev-vdW-DF2 missed our pass mark (0.2 eV and 25%, with differences under 50% off and 85% right in sign). Trends between faces are barely tested. No measured case had a halogen, a precursor or a large ligand, or was on Mo or a compound.", "Against the 7 densest layers seen in vacuum on Ru and Rh, the mean absolute error was 0.10 of a layer (17% of the mean size) in rev-vdW-DF2, 0.14 (23%) in r²SCAN+rVV10, 0.10 (17%) in optB88-vdW and 0.08 (14%) in RPBE. Ours end where one more molecule binds by under 30 kT, partly at assumed temperatures, and Cl's and Br's were 56% and 31% too dense in rev-vdW-DF2, though slow sticking may limit the measured ones. Against 2 measured falls of binding with coverage on Ru, the mean absolute error was 0.18 eV (41% of the mean size) in rev-vdW-DF2, 0.15 (34%) in r²SCAN+rVV10, 0.18 (40%) in optB88-vdW and 0.07 (16%) in RPBE. So rev-vdW-DF2 met our pass mark (20% in the layers, and 0.2 eV and 50% in the falls). No measured case was of a large ligand, or on Mo or a compound.", "For 42 random fragments and faces, a search twice as long from another seed differed by 0.010 eV a copy on average over 216 counts (4% of their mean change with coverage), and 0.24 at worst, where no atom of the slab had moved by over 0.8 Å. Where one had, it was 0.037 eV a copy on average over 69 counts (11% of their mean change with coverage), and 0.23 at worst.", "In 54 random cases with no spin in the narrower cells, VASP's r²SCAN+rVV10 gave the changes in a copy's mean energy with coverage within 0.011 eV of this program's on average (2.4% of their mean size), and 0.05 eV at worst."], "search": "At each count the learned potential PET-MAD began 64 to 128 relaxations, of ordered and random arrangements and of changes to the lowest. Another learned potential also ranked the lowest, with short anneals. DFT relaxed up to 4 of each count, and a lower one may exist.", "reaction": "½ O2(g) → O*", "how_to_read": "A further copy's energy is the mean for those added since the row before. Structures have z from the clean slab's highest atom. Only the last listed copy vibrates, with everything else still, and it needn't be a typical one.", "clean_face_in_rev-vdW-DF2": {"sides_Å": [[11.48, 0.0], [-4.77, 9.32]], "repeats_of_its_smallest_cell": 2, "work_function_eV": 4.4, "highest_atoms_Å": "Si 4.94 3.32 -0.71; Si 2.56 7.98 -0.71; Si -0.15 2.08 -0.71; Si -2.54 6.73 -0.71; Hf 2.24 3.33 -0.88; Hf -0.15 7.99 -0.88; Hf 7.37 4.53 -0.87; Hf 4.98 9.19 -0.87; Hf 4.35 5.90 -0.44; Hf 6.74 1.24 -0.44; Hf -0.80 4.75 -0.43; Hf 1.59 0.09 -0.43; Si 1.60 5.85 -0.01; Si 3.99 1.19 -0.01; Si 6.65 7.20 0.00; Si 9.04 2.55 0.00"}, "layers": [{"copies": 1, "per_nm²": 0.9, "each_further_copy_eV": {"rev-vdW-DF2": -4.2, "r²SCAN+rVV10": -4.3, "optB88-vdW": -4.26, "RPBE": -3.65, "range": "0.65 eV, 16% of their mean size (0.10 eV without RPBE)", "signs": "agree"}, "in_rev-vdW-DF2": {"copies_by_their_bonds": {"O to 2 Hf and 1 Si": 1}, "bonds_to_the_slab_Å": {"O–Hf": "2.14 to 2.18", "O–Si": "1.75"}, "mean_bader_charge_e": -1.46, "work_function_eV": 4.45, "largest_move_of_a_slab_atom_Å": 0.18, "the_last_copy's_wavenumbers_cm-1": "335 384 508", "structure_Å": "O 8.65 1.14 0.63"}}, {"copies": 4, "per_nm²": 3.7, "each_further_copy_eV": {"rev-vdW-DF2": -4.11, "r²SCAN+rVV10": -4.22, "optB88-vdW": -4.2, "RPBE": -3.56, "range": "0.66 eV, 16% of their mean size (0.11 eV without RPBE)", "signs": "agree"}, "mean_of_all_copies_eV": {"rev-vdW-DF2": -4.13, "r²SCAN+rVV10": -4.24, "optB88-vdW": -4.22, "RPBE": -3.59}, "in_rev-vdW-DF2": {"copies_by_their_bonds": {"O to 2 Hf and 1 Si": 4}, "bonds_to_the_slab_Å": {"O–Hf": "2.09 to 2.19", "O–Si": "1.74 to 1.75"}, "to_the_nearest_other_copy_Å": "2.42", "mean_bader_charge_e": -1.45, "work_function_eV": 4.56, "largest_move_of_a_slab_atom_Å": 0.57, "the_last_copy's_wavenumbers_cm-1": "380 460 546", "structure_Å": "O 8.75 1.10 0.58; O -1.27 8.90 0.71; O 2.63 1.83 0.59; O 7.42 3.12 0.76"}}, {"copies": 6, "per_nm²": 5.6, "each_further_copy_eV": {"rev-vdW-DF2": -4.04, "r²SCAN+rVV10": -4.25, "optB88-vdW": -4.12, "RPBE": -3.5, "range": "0.75 eV, 19% of their mean size (0.21 eV without RPBE)", "signs": "agree"}, "mean_of_all_copies_eV": {"rev-vdW-DF2": -4.1, "r²SCAN+rVV10": -4.24, "optB88-vdW": -4.18, "RPBE": -3.56}, "in_rev-vdW-DF2": {"copies_by_their_bonds": {"O to 2 Hf and 1 Si": 5, "O to 1 Hf and 1 Si": 1}, "bonds_to_the_slab_Å": {"O–Hf": "2.00 to 2.27", "O–Si": "1.63 to 1.78"}, "to_the_nearest_other_copy_Å": "2.42 to 2.63", "mean_bader_charge_e": -1.44, "work_function_eV": 4.84, "largest_move_of_a_slab_atom_Å": 0.66, "the_last_copy_is_bonded": "O to 2 Hf and 1 Si", "the_last_copy's_wavenumbers_cm-1": "398 450 514", "structure_Å": "O 8.71 1.18 0.54; O -1.34 8.89 0.64; O 2.50 1.84 0.60; O 7.45 3.22 0.80; O 5.30 1.33 1.23; O -0.23 0.86 0.34"}}, {"copies": 8, "per_nm²": 7.5, "each_further_copy_eV": {"rev-vdW-DF2": -4.03, "r²SCAN+rVV10": -4.23, "optB88-vdW": -4.1, "RPBE": -3.57, "range": "0.66 eV, 17% of their mean size (0.20 eV without RPBE)", "signs": "agree"}, "mean_of_all_copies_eV": {"rev-vdW-DF2": -4.08, "r²SCAN+rVV10": -4.24, "optB88-vdW": -4.16, "RPBE": -3.56}, "in_rev-vdW-DF2": {"copies_by_their_bonds": {"O to 2 Hf and 1 Si": 6, "O to 1 Hf and 1 Si": 2}, "bonds_to_the_slab_Å": {"O–Hf": "2.00 to 2.27", "O–Si": "1.63 to 1.77"}, "to_the_nearest_other_copy_Å": "2.43 to 3.05", "mean_bader_charge_e": -1.44, "work_function_eV": 5.08, "largest_move_of_a_slab_atom_Å": 0.41, "the_last_copy_is_bonded": "O to 2 Hf and 1 Si", "the_last_copy's_wavenumbers_cm-1": "391 456 507", "structure_Å": "O 8.65 1.06 0.56; O -1.40 8.88 0.68; O 0.26 6.32 0.63; O 2.47 1.83 0.60; O 7.44 3.17 0.73; O 5.26 1.33 1.27; O -1.46 3.59 1.29; O -0.25 0.88 0.32"}}, {"copies": 10, "per_nm²": 9.4, "each_further_copy_eV": {"rev-vdW-DF2": -3.93, "r²SCAN+rVV10": -4.12, "optB88-vdW": -4.02, "RPBE": -3.45, "range": "0.67 eV, 17% of their mean size (0.19 eV without RPBE)", "signs": "agree"}, "mean_of_all_copies_eV": {"rev-vdW-DF2": -4.05, "r²SCAN+rVV10": -4.21, "optB88-vdW": -4.13, "RPBE": -3.54}, "in_rev-vdW-DF2": {"copies_by_their_bonds": {"O to 2 Hf and 1 Si": 7, "O to 1 Hf and 1 Si": 3}, "bonds_to_the_slab_Å": {"O–Hf": "2.01 to 2.23", "O–Si": "1.62 to 1.77"}, "to_the_nearest_other_copy_Å": "2.40 to 2.70", "mean_bader_charge_e": -1.44, "work_function_eV": 5.36, "largest_move_of_a_slab_atom_Å": 0.47, "the_last_copy_is_bonded": "O to 2 Hf and 1 Si", "the_last_copy's_wavenumbers_cm-1": "388 464 500", "structure_Å": "O 8.59 1.03 0.55; O 3.09 6.05 1.32; O -1.44 8.80 0.69; O 0.22 6.43 0.59; O 2.46 1.74 0.59; O 7.36 3.14 0.71; O 5.24 1.28 1.31; O -1.57 3.55 1.34; O 1.18 4.23 0.76; O -0.29 0.86 0.31"}}, {"copies": 12, "per_nm²": 11.2, "each_further_copy_eV": {"rev-vdW-DF2": -3.84, "r²SCAN+rVV10": -4.03, "optB88-vdW": -3.91, "RPBE": -3.31, "range": "0.72 eV, 19% of their mean size (0.19 eV without RPBE)", "signs": "agree"}, "mean_of_all_copies_eV": {"rev-vdW-DF2": -4.02, "r²SCAN+rVV10": -4.18, "optB88-vdW": -4.1, "RPBE": -3.5}, "in_rev-vdW-DF2": {"copies_by_their_bonds": {"O to 2 Hf and 1 Si": 9, "O to 1 Hf and 1 Si": 3}, "bonds_to_the_slab_Å": {"O–Hf": "2.00 to 2.32", "O–Si": "1.60 to 1.75"}, "to_the_nearest_other_copy_Å": "2.41 to 2.84", "mean_bader_charge_e": -1.44, "work_function_eV": 5.45, "largest_move_of_a_slab_atom_Å": 0.47, "the_last_copy_is_bonded": "O to 2 Hf and 1 Si", "the_last_copy's_wavenumbers_cm-1": "380 490 515", "structure_Å": "O 2.55 1.64 0.64; O 5.07 0.35 0.71; O -3.86 8.26 1.31; O 0.10 6.48 0.56; O 6.23 5.73 0.57; O 2.89 6.06 1.30; O 1.08 4.24 0.74; O 7.33 2.98 0.74; O 5.02 7.80 0.77; O -1.50 3.33 1.41; O 8.61 0.94 0.62; O -2.69 5.57 0.29"}}, {"copies": 14, "per_nm²": 13.1, "each_further_copy_eV": {"rev-vdW-DF2": -3.75, "r²SCAN+rVV10": -3.96, "optB88-vdW": -3.86, "RPBE": -3.15, "range": "0.81 eV, 22% of their mean size (0.21 eV without RPBE)", "signs": "agree"}, "mean_of_all_copies_eV": {"rev-vdW-DF2": -3.98, "r²SCAN+rVV10": -4.15, "optB88-vdW": -4.06, "RPBE": -3.45}, "in_rev-vdW-DF2": {"copies_by_their_bonds": {"O to 2 Hf and 1 Si": 10, "O to 1 Hf and 1 Si": 4}, "bonds_to_the_slab_Å": {"O–Hf": "2.01 to 2.21", "O–Si": "1.60 to 1.75"}, "to_the_nearest_other_copy_Å": "2.41 to 2.71", "mean_bader_charge_e": -1.43, "work_function_eV": 5.75, "largest_move_of_a_slab_atom_Å": 0.53, "the_last_copy_is_bonded": "O to 2 Hf and 1 Si", "the_last_copy's_wavenumbers_cm-1": "387 482 525", "structure_Å": "O 2.37 1.73 0.61; O 2.88 5.98 1.33; O 1.05 4.14 0.73; O 5.13 1.55 1.39; O 6.15 5.70 0.55; O 7.38 3.03 0.75; O 4.91 7.77 0.75; O -1.36 8.86 0.77; O 0.07 6.34 0.52; O 1.46 8.54 0.26; O -1.48 3.24 1.32; O 8.51 0.90 0.58; O -3.99 8.19 1.39; O -2.73 5.48 0.28"}}, {"copies": 16, "per_nm²": 15.0, "each_further_copy_eV": {"rev-vdW-DF2": -3.7, "r²SCAN+rVV10": -3.87, "optB88-vdW": -3.79, "RPBE": -3.02, "range": "0.85 eV, 24% of their mean size (0.17 eV without RPBE)", "signs": "agree"}, "mean_of_all_copies_eV": {"rev-vdW-DF2": -3.94, "r²SCAN+rVV10": -4.12, "optB88-vdW": -4.03, "RPBE": -3.4}, "in_rev-vdW-DF2": {"copies_by_their_bonds": {"O to 2 Hf and 1 Si": 12, "O to 1 Hf and 1 Si": 4}, "bonds_to_the_slab_Å": {"O–Hf": "2.02 to 2.15", "O–Si": "1.60 to 1.74"}, "to_the_nearest_other_copy_Å": "2.41 to 2.70", "mean_bader_charge_e": -1.44, "work_function_eV": 5.82, "largest_move_of_a_slab_atom_Å": 0.53, "the_last_copy_is_bonded": "O to 2 Hf and 1 Si", "the_last_copy's_wavenumbers_cm-1": "368 507 730", "structure_Å": "O 1.39 8.55 0.25; O -1.50 3.27 1.39; O 5.13 1.55 1.38; O 2.74 6.21 1.38; O -2.77 5.46 0.26; O -3.88 7.93 1.39; O -1.37 8.88 0.77; O 6.09 5.55 0.57; O 2.32 1.71 0.57; O 3.78 3.89 0.25; O 1.02 4.22 0.77; O -0.06 6.37 0.57; O 4.98 7.69 0.76; O 7.36 3.03 0.76; O -0.38 0.80 0.26; O 8.48 0.90 0.57"}}], "denser_layers": "With 17 copies PET-MAD's relaxations left no such layer: one of the slab's atoms left its site (21 starts); two copies came within bonding distance (11 starts). DFT didn't try that count. So the last row is where the search ended, and a real layer may saturate before or after it.", "whether_the_methods_agree_on_further_copies": {"margin_eV": 0.05, "on_each_member's_sign": {"agree": 8, "disagree": 0}, "on_each_pair's_order": {"agree": 25, "disagree": 0, "too_close_to_tell": 3}}, "run_times": ["a search for a fragment's layers with the learned potential PET-MAD (66 atoms): 920 s on 16 vCPUs (AMD EPYC).", "anneals by molecular dynamics, and relaxations with a learned potential, and not DFT, 8 runs (49 to 64 atoms): 41 to 80 s each on one shared H100.", "relaxations with a learned potential, and not DFT, 8 runs (49 to 64 atoms): 1 s each on one shared H100.", "rev-vdW-DF2 relaxation of a slab in our DFT code, 32 runs (48 to 64 atoms): 35 to 202 s each on 16 vCPUs (AMD EPYC, Intel Xeon).", "rev-vdW-DF2 single point on a slab in our DFT code, with a search for lower electronic states, 10 runs (48 to 64 atoms): 19 to 651 s each on 16 vCPUs (AMD EPYC, Intel Xeon).", "r²SCAN+rVV10 single point on a slab in our DFT code, with a search for lower electronic states, 9 runs (48 to 64 atoms): 74 to 479 s each on 16 vCPUs (AMD EPYC, Intel Xeon).", "optB88-vdW single point on a slab in our DFT code, with a search for lower electronic states, 9 runs (48 to 64 atoms): 21 to 83 s each on 16 vCPUs (AMD EPYC, Intel Xeon).", "RPBE single point on a slab in our DFT code, with a search for lower electronic states, 9 runs (48 to 64 atoms): 28 to 86 s each on 16 vCPUs (AMD EPYC, Intel Xeon).", "rev-vdW-DF2 force constants of an adsorbate by finite differences in our DFT code, 8 runs (49 to 64 atoms): 54 to 219 s each on 16 vCPUs (AMD EPYC, Intel Xeon)."]}